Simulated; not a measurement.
{"formula": "InGaAlSb3", "space_group": "Imm2", "property": "point defect", "of": {"defect": "Ga on In's site"}, "method": {"name": "r²SCAN+rVV10 supercell at one k-point, searched from several starting structures in PBEsol, corrected for its size, and set against HSE06's band edges", "program": "VASP 6.6.1, with our DFT code for the band edges and the permittivity, and pydefect 0.10.1 for the correction"}, "notes": ["Charges from +2 to −2 were calculated, in a supercell of 54 atoms whose images lie 13.3 Å apart. There, at one mean-value k-point, away from Γ, VASP relaxed 16 defect structures with PBEsol, and then, with r²SCAN+rVV10, the best at each charge that the defect held. A relaxation stops, often at its first step in the second functional, once it is predicted to gain under 4 meV more in the first or 8 meV in the second, and that gain is counted. One that runs out of steps may have up to 50 meV left. The size correction (after Kumagai and Oba) uses a static permittivity of 14.6 to 14.9 by axis.", "The remaining notes are on the crystal's structure and ground state.", "Without spin–orbit coupling, a narrow gap in r²SCAN+rVV10 of a compound of Sb, Te, Hg or Tl can be too wide as well as too narrow.", "With spin–orbit coupling a gap in r²SCAN+rVV10 is usually too narrow, so it needn't be nearer the real one than the gap without."], "caution": "Some of these results are doubtful; see the notes after them.", "structure": {"cell": {"a": 4.417, "b": 4.424, "c": 18.834}, "sites": [["In", "2a", 0, 0, 0], ["Ga", "2a", 0, 0, 0.3305], ["Al", "2a", 0, 0, 0.6705], ["Sb", "2b", 0, 0.5, 0.2509], ["Sb", "2b", 0, 0.5, 0.5911], ["Sb", "2b", 0, 0.5, 0.9095]], "relaxed_in": "r²SCAN+rVV10", "starting_structure": "a calculated one from the Materials Project"}, "values": {"host_band_gap_eV": 0.95, "stable_charges": [0], "transition_levels": [], "formation_energy_with_fermi_level_at_valence_band_top_eV": {"0": 0.01, "-1": 1.67}, "formation_energy_with_fermi_level_in_mid_gap_eV": 0.01, "growth_for_these_energies": {"favours_the_defect": "most", "chemical_potentials_from_elements_at_0_K_eV": {"Ga": -0.41, "In": -0.41}, "in_equilibrium_with": ["the phases into which the crystal would decompose, in its place", "solid GaSb from the Materials Project", "solid InAlSb₂ from Alexandria", "solid AlSb from the Materials Project"]}}, "ground_state": {"method": "r²SCAN+rVV10", "program": "our DFT code", "energy_above_hull_meV_per_atom": 13, "magnetic_order": "none"}, "notes_on_the_results": {"notes": ["Aligned by the mean electrostatic potential, HSE06's valence-band top lies 0.16 eV below r²SCAN+rVV10's, and its conduction-band bottom 0.17 eV above r²SCAN+rVV10's, whose gap is 0.62 eV with the supercell's settings. These values leave out spin–orbit coupling, which narrows the ground state's gap by 0.20 eV. Unless it is said below, a deep level stays put while those edges move, so its depth changes by that edge's shift.", "The defect is neutral at every Fermi level, with no level in the gap.", "At a charge of 0, it has 4 Sb at 2.67 Å, where In had 4 Sb at 2.79 Å.", "These energies put the crystal 13 meV per atom above its competing phases of other formulas, which is within the functional's error, so it is taken as level with them, which narrows the chemical potentials' range or fixes them.", "With the Fermi level at the valence-band top, the formation energy is 3.53 eV at a charge of −2. By these runs that charge is never stable, and in a larger cell the defect may not keep it.", "At a charge of −1, where it isn't stable, the last carriers may be the band's own, which only so small a cell holds near the defect. An electron that might trap itself beside it wasn't sought. Only the nearest neighbours are listed, so longer bonds may be left out."], "on_the_method": {"known_error": "This sort of defect wasn't checked systematically, but donors' levels deeper than 0.1 eV were 0.4 eV from measured ones on average, and anion vacancies' 0.6 eV; formation energies were 0.5 eV off for Schottky and Frenkel pairs, nearly all in halides, and a like calculation of neutral oxygen vacancies was 0.8 eV off."}}, "run_times": {"this_property": ["Our DFT code, r²SCAN single point, 2 runs (6 atoms): 11 s (48 k-points) and 31 s (200 k-points) on 4 vCPUs (AMD EPYC).", "Our DFT code, r²SCAN single point with band energies, 2 runs (6 atoms, 147 k-points): 13 s (bands at 4 k-points) and 29 s (bands at 110 k-points) on 4 vCPUs (AMD EPYC).", "Our DFT code, HSE06 single point with band energies (6 atoms, 72 k-points, bands at 2 k-points): 49 s on 16 vCPUs (AMD EPYC).", "Our DFT code, r²SCAN single point with band energies (6 atoms, 147 k-points, bands at 4 k-points): 10 s on 4 vCPUs (AMD EPYC).", "Our DFT code, r²SCAN DFPT Γ-point phonons, permittivity and Born charges with their ground state (6 atoms, 200 k-points, further k-points of its own for the field's response): 73 s on 16 vCPUs (AMD EPYC).", "pydefect, finite-size charge corrections, 15 runs: 2 s each on 4 vCPUs (AMD EPYC), summing to 30 s.", "Its runs, timed or not, include those on the perfect crystal, and any on an element, but not those behind its hull of competing phases."]}}